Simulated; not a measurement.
{"formula": "HgP2", "space_group": "Pna2_1", "property": "Seebeck coefficient against doping and temperature", "of": {"carriers": "holes"}, "method": {"name": "Boltzmann equation at a constant relaxation time, on HSE06's bands with spin–orbit coupling, as our own script fitted them to its levels and r²SCAN's", "program": "The DFT code and BoltzTraP2 26.3.1", "known_error": "In our only tests with gaps over 1 eV in r²SCAN, on three oxides and TiCoSb, whose gaps reach 2.2 eV, it fell short of all 14 measured coefficients, typically by a third. Our checks add no k-points between the lines that a note describes, so a value can occasionally be off by several times what they show, above all where many bands cross near an edge, as in a supercell."}, "notes": ["Each mass is that of one parabolic band with as many holes and the same conductivity or Seebeck coefficient.", "The values without an axis are for grains of all orientations side by side.", "While one sign of carrier conducts, the coefficient depends on how the relaxation time changes with energy, and not on its length. The second set of values has scattering in proportion to the density of states, which in doped crystals missed measurements by more, nearly always falling short, and sometimes had the wrong sign.", "Doping only moves the Fermi level in the static crystal's bands, which is crude at 10²¹ per cm³. Phonon drag and polarons are left out, and whether the crystal can be so doped or so heated isn't calculated.", "The remaining notes are on the crystal's structure and ground state.", "The gap in r²SCAN is typically 20 to 30% too narrow, by our tests."], "caution": "Some of these results are doubtful; see the notes after them.", "structure": {"cell": {"a": 9.863, "b": 5.447, "c": 5.154}, "sites": [["Hg", "4a", 0.1582, 0.1092, 0], ["P", "4a", 0.0082, 0.7289, 0.1547], ["P", "4a", 0.1195, 0.437, 0.3492]], "relaxed_in": "r²SCAN", "starting_structure": "a calculated one from the Open Quantum Materials Database"}, "values": {"net_doping_per_cm3": [1e+18, 1e+19, 1e+20, 1e+21], "seebeck_coefficient_microvolt_per_K": {"300 K": [522, 328, 160, 68], "600 K": [656, 458, 271, 125], "900 K": [731, 533, 338, 166]}, "seebeck_coefficient_with_scattering_by_density_of_states_microvolt_per_K": {"300 K": [437, 245, 86, 8], "600 K": [550, 353, 166, 35], "900 K": [624, 426, 233, 76]}, "seebeck_coefficient_by_axis_microvolt_per_K": {"a": {"300 K": [552, 356, 175, 81], "600 K": [681, 484, 294, 144], "900 K": [754, 556, 360, 183]}, "b": {"300 K": [509, 316, 153, 54], "600 K": [638, 441, 254, 104], "900 K": [711, 513, 319, 148]}, "c": {"300 K": [516, 323, 156, 67], "600 K": [650, 453, 266, 122], "900 K": [725, 527, 333, 161]}}, "conductivity_over_relaxation_time_1e18_per_ohm_m_s": {"300 K": [0.055, 0.54, 5.1, 37], "600 K": [0.044, 0.44, 4.2, 33], "900 K": [0.035, 0.35, 3.4, 29]}, "conductivity_over_relaxation_time_by_axis_1e18_per_ohm_m_s": {"a": {"300 K": [0.04, 0.41, 4.3, 37], "600 K": [0.039, 0.39, 3.9, 35], "900 K": [0.035, 0.35, 3.5, 32]}, "b": {"300 K": [0.057, 0.56, 5.0, 32], "600 K": [0.041, 0.41, 3.8, 26], "900 K": [0.03, 0.29, 2.8, 22]}, "c": {"300 K": [0.067, 0.66, 6.1, 41], "600 K": [0.051, 0.51, 4.8, 36], "900 K": [0.039, 0.39, 3.8, 32]}}, "undoped_seebeck_coefficient_microvolt_per_K": {"900 K": 27}, "undoped_seebeck_coefficient_with_scattering_by_density_of_states_microvolt_per_K": {"900 K": null}, "undoped_seebeck_coefficient_by_axis_microvolt_per_K": {"a": {"900 K": 169}, "b": {"900 K": -119}, "c": {"900 K": 34}}, "undoped_conductivity_over_relaxation_time_1e18_per_ohm_m_s": {"900 K": 9e-05}, "undoped_conductivity_over_relaxation_time_by_axis_1e18_per_ohm_m_s": {"a": {"900 K": 8.3e-05}, "b": {"900 K": 8.6e-05}, "c": {"900 K": 0.0001}}, "undoped_carriers_of_each_sign_per_cm3": {"900 K": 1300000000000000.0}, "fermi_level_below_the_valence_band_top_eV": {"300 K": [-0.08, -0.02, 0.06, 0.19], "600 K": [-0.25, -0.13, 0.0, 0.17], "900 K": [-0.44, -0.27, -0.08, 0.13]}, "conductivity_mass_in_electron_masses": {"300 K": [0.52, 0.52, 0.55, 0.77], "600 K": [0.64, 0.65, 0.67, 0.86], "900 K": [0.81, 0.81, 0.83, 0.99]}, "seebeck_mass_in_electron_masses": {"300 K": [1.3, 1.3, 1.4, 2.3], "600 K": [1.8, 1.8, 1.9, 2.4], "900 K": [2.1, 2.1, 2.1, 2.4]}, "highest_power_factor_over_relaxation_time_1e10_W_per_m_K2_s": {"300 K": 18, "600 K": 51, "900 K": 78}, "doping_at_that_power_factor_per_cm3": {"300 K": 6e+20, "600 K": 1e+21, "900 K": 1e+21}, "seebeck_coefficient_at_that_power_factor_microvolt_per_K": {"300 K": 84, "600 K": 127, "900 K": 166}, "with_a_coefficient_of_at_least_100_microvolt_per_K": {"highest_power_factor_over_relaxation_time_1e10_W_per_m_K2_s": {"300 K": 17}, "doping_at_that_power_factor_per_cm3": {"300 K": 4e+20}, "seebeck_coefficient_at_that_power_factor_microvolt_per_K": {"300 K": 101}}, "gap_of_these_bands_eV": 1.92}, "ground_state": {"method": "r²SCAN", "program": "dft", "energy_above_hull_meV_per_atom": null, "magnetic_order": "none"}, "notes_on_the_results": {"notes": ["The bands are r²SCAN's, corrected by a fit to HSE06's own levels at 50 k-points. Near the edges the fit misses a point that is left out of it by about 15 meV, on average.", "The bands have a gap of 1.92 eV, against a gap of 1.46 eV in r²SCAN with spin–orbit coupling.", "Within 0.3 eV of their top, the valence bands have maxima at a point near k = (0, 0, 0.22) (2 valleys), at Γ (one valley, 0.03 eV lower), at the zone-boundary point k = (0.5, 0.5, 0.5) (one valley, shared by 2 bands, 0.13 eV lower), at a point near k = (0, 0.46, 0) (2 valleys, with one spin, 0.17 eV lower) and further off at other points. Here k is in the reciprocal axes of the conventional cell. Valleys with a barrier of under 15 meV between them count as one. Where the coupling parts the spins, a valley that is named for a point may lie beside it. Where two bands cross, the interpolation can make the crossing look like a valley.", "The sums count the calculated bands' states within 1.2 eV of the band edges, with BoltzTraP2's limit on the Fermi function's argument (fd._FD_XMAX) set to 60. For the second set, our script finds the mean squared velocity at each energy in bins of 0.005 meV, on up to eight randomly shifted k-meshes.", "BoltzTraP2 interpolated the bands from 1,119 k-points that symmetry leaves distinct, and misses further points near the edges by about 4 meV. The crystal's lattice planes lie up to 9.9 Å apart, so each k-point near a band edge was put on a line of 12 across the zone, at right angles to those planes. As a check, the sums were repeated with lines of half as many, and with a Fourier series that is smoother from one line to the next, each time with other random shifts. That changes the given tables of Seebeck coefficients and conductivities by 4% or less, with a coefficient's size taken as at least 86 μV/K and at most 500. Any that it changes by over 5%, or doesn't give, is null, as is an axis's coefficient wherever its conductivity is. So is any mass or power factor that rests on one, or itself changes by over 10%, or whose best doping isn't settled.", "The undoped values hang on the gap, and the coefficient above all on the assumption that electrons and holes have the same relaxation time. At 900 K they hold only for a perfect crystal, since a real one's defects can outnumber so few carriers. At 300 and 600 K so few carriers cross the gap that they aren't given.", "The highest power factor is sought among the dopings of 10¹⁷ to 10²¹ per cm³ that give the coefficient the carriers' own sign, and leave the Fermi level within 0.5 eV of the gap. At 900 K it is still rising at one of those limits. At 300 K its coefficient is under 100 μV/K in size, so the carriers' own conduction of heat would leave a poor thermoelectric."]}, "run_times": {"this_property": ["r²SCAN+SOC single point with band energies, 17 runs (12 atoms, 36 k-points): from 10 s (bands at 7 k-points) to 72 s (bands at 106 k-points) on 16 vCPUs, summing to 12 min.", "Gaussian-process model of a hybrid's correction to the bands, 4 runs: 3 to 5 s each on 4 vCPUs (AMD EPYC), summing to 17 s.", "HSE06+SOC single point with band energies, 3 runs (12 atoms, 18 k-points, light settings): from 3.6 min (bands at 12 k-points) to 5.5 min (bands at 18 k-points) on 16 vCPUs (AMD EPYC), summing to 13 min.", "BoltzTraP2, band interpolation and Boltzmann transport, 3 runs (12 atoms, 22 bands): from 39 s (1,119 irreducible k-points) to 62 s (875 irreducible k-points) on 4 vCPUs (AMD EPYC), summing to 2.5 min.", "BoltzTraP2, band interpolation and search for valleys (12 atoms, 22 bands, 486 irreducible k-points): 12 s on 4 vCPUs (AMD EPYC).", "Together these used 7.0 vCPU-hours."]}}